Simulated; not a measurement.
{"formula": "AgBiPtTe3", "space_group": "Pnma", "property": "orbital make-up of the electronic states", "method": {"name": "r²SCAN+rVV10, with Löwdin's projections of the states", "program": "our DFT code", "known_error": "In our tests on 61 crystals, our DFT code and VASP agreed within 0.05 eV on a centre and 1 point on a share nine times in ten, but another choice of orbitals often changes a share by 10 to 60% of itself, and typically moves a centre by 0.1 eV, or by 0.3 for an early metal's d and 0.7 for a metal's p."}, "notes": ["Our DFT code projects the states on free atoms' orbitals, made orthogonal by Löwdin's method, and our own script averages over energy, so counts and shares are approximate.", "A shell's centre is the mean energy of the middle 80% of its filled states, over all its element's atoms, and its marks are the means around their 10% and 90% points. Its count includes its share of the bonds, so a formally empty shell has one too.", "Energies are from the Fermi level, and states are counted down to −12 eV, or −17 for Bi 6s, Bi 6p, Te 5s and Te 5p. A shell may have gaps between its marks, so its centre is a mean and needn't be a level. Weight in a distant band can pull a mark far out, and the centre too.", "Densities of states are of both spins, and are converged to about 5%, except beside narrow peaks and in dips. Those at the Fermi level are averaged over about 0.1 eV, so beside a steep edge they take in its tail.", "The rest of the states lies in shells that aren't named, such as most elements' outer s, or in no orbital, as between the atoms. Most metals' empty p shells aren't projected on, so their neighbours' counts and shares take in part of that weight.", "These states are calculated without spin–orbit coupling, which would split Bi 6p, Pt 5d and Te 5p.", "The remaining notes are on the crystal's structure and ground state.", "r²SCAN+rVV10 puts Cu's and Ag's filled d levels too high, so such a compound's gap is typically 0.6 to 1.1 eV too narrow, and can close."], "structure": {"cell": {"a": 14.6, "b": 8.438, "c": 5.303}, "sites": [["Ag", "4c", 0.2336, 0.25, 0.4868], ["Bi", "4c", 0.4184, 0.25, 0.171], ["Pt", "4a", 0, 0, 0], ["Te", "4c", 0.0601, 0.25, 0.7491], ["Te", "8d", 0.1563, 0.5194, 0.2479]], "relaxed_in": "r²SCAN+rVV10", "starting_structure": "a calculated one from the Open Quantum Materials Database"}, "values": {"filled_shells": {"Ag 4d": {"electrons_per_atom": 9.8, "centre_eV": -4.88, "lower_mark_eV": -5.7, "upper_mark_eV": -3.6}, "Bi 6s": {"electrons_per_atom": 1.9, "centre_eV": -11.2, "lower_mark_eV": -13.2, "upper_mark_eV": -5.8}, "Bi 6p": {"electrons_per_atom": 2.8, "centre_eV": -3.61, "lower_mark_eV": null, "upper_mark_eV": -1.2}, "Pt 5d": {"electrons_per_atom": 9.0, "centre_eV": -3.91, "lower_mark_eV": -5.7, "upper_mark_eV": -2.1}, "Te 5s": {"electrons_per_atom": 1.9, "centre_eV": -11.74, "lower_mark_eV": -13.1, "upper_mark_eV": -7.1}, "Te 5p": {"electrons_per_atom": 4.3, "centre_eV": -3.37, "lower_mark_eV": -6.0, "upper_mark_eV": -1.0}}, "states_at_the_fermi_level_per_eV_per_atom": 0.18, "mean_states_per_eV_per_atom_in_ranges_from_the_fermi_level": {"−1.5 to 0 eV": 0.44, "−0.3 to 0 eV": 0.16, "0 to 0.3 eV": 0.4, "0 to 1.5 eV": 0.43}, "shares_at_the_fermi_level_percent": {"Te 5p": 49, "Bi 6p": 27, "Pt 5d": 7, "Ag 4d": 5, "Te 5s": 4, "the rest": 8}, "states_at_the_fermi_level_per_eV_per_atom_of_its_element": {"Ag 4d": 0.052, "Bi 6s": 0.005, "Bi 6p": 0.29, "Pt 5d": 0.073, "Te 5s": 0.014, "Te 5p": 0.17}}, "ground_state": {"method": "r²SCAN+rVV10", "program": "our DFT code", "energy_above_hull_meV_per_atom": 65, "magnetic_order": "none"}, "notes_on_the_results": {"notes": ["Part of Bi 6p lies far down, among the s bands, which pull its lower mark down to −7.7 eV, so that isn't given as a value.", "Within 1.5 eV of the Fermi level the density of states, per eV and atom and averaged over about 0.1 eV, is highest (0.72) at −1.40 eV. Within 1.5 eV of the Fermi level it is lowest (0.14) at −0.10 eV.", "The remaining notes are on the crystal's structure and ground state.", "The crystal's relaxation began in space group P2_12_12_1 with 24 atoms in the primitive cell, and ended within 0.03 Å of the higher symmetry of space group Pnma.", "Spin–orbit coupling takes the ground state's density of states at the Fermi level from 0.18 to 0.22 per eV per atom."]}, "run_times": {"this_property": ["Our DFT code, r²SCAN+rVV10 single point with density of states (24 atoms, 105 k-points, 520-point k-mesh for the density of states): 6.2 min on 16 vCPUs (Intel Xeon)."]}}